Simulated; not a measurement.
{"formula": "Sr12RhPd6", "space_group": "R-3", "property": "Bader charges", "method": {"name": "r²SCAN, with Bader's analysis of the density", "program": "our DFT code", "known_error": "In our tests on over 100 crystals, our DFT code's and VASP's mean charges of an element differed by 0.01 e in the median, and by about 0.3 e at most, in perchlorates, where our DFT code's match a calculation with all the electrons."}, "notes": ["A Bader charge is not an oxidation state: in a salt it's usually smaller, and in an alloy it also counts how the atoms share the space.", "Our own script averages the atoms' charges, and gives any maximum of the density on a bond between two like atoms of a non-metal or metalloid to those atoms.", "Electrons between the atoms, as in an electride, count as an atom's unless the density has a maximum there."], "structure": {"cell": {"a": 13.564, "c": 12.644}, "sites": [["Sr", "18f", 0.0242, 0.2117, 0.391], ["Sr", "18f", 0.0344, 0.1968, 0.88], ["Rh", "3a", 0, 0, 0], ["Pd", "18f", 0.0412, 0.2631, 0.6441]], "relaxed_in": "r²SCAN", "starting_structure": "a calculated one from the Alexandria database"}, "values": {"mean_charges_e": {"Sr": 1.2, "Rh": -2.38, "Pd": -2.01}, "mean_basin_volumes_Å3": {"Sr": 25.5, "Rh": 53.5, "Pd": 52.1}}, "ground_state": {"method": "r²SCAN", "program": "our DFT code", "energy_above_hull_meV_per_atom": 84, "magnetic_order": "none"}, "run_times": {"this_property": ["Our DFT code, r²SCAN single point with Bader charges (19 atoms, 160 k-points): 35 s on 16 vCPUs (Intel Xeon)."]}}